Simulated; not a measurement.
{"formula": "Ce3Be2Si4", "space_group": "C2/m", "property": "band gap", "method": {"name": "HSE06, without phonons or spin–orbit coupling", "program": "dft", "known_error": "In our tests HSE06 closed several narrow gaps, of up to 0.3 eV, and an optical one of 0.75 eV. A zero can also be false where the real crystal has a lower symmetry."}, "notes": ["The remaining notes are on the crystal's structure and ground state.", "r²SCAN leaves the 4f electron of trivalent Ce at the Fermi level, which can make an insulator a metal. A partly filled 4f shell has several states in r²SCAN, and a calculation can end in one that is up to 0.1 eV per atom above the lowest.", "r²SCAN can give a metal moments that are too large, or that the real one lacks, and can choose the wrong order."], "caution": "The crystal's structure or ground state is in some doubt; see the notes after the results.", "values": {"band_gap_eV": 0.0}, "structure": {"cell": {"a": 11.028, "b": 3.957, "c": 8.083, "beta": 96.01}, "sites": [["Ce", "2a", 0, 0, 0], ["Ce", "4i", 0.335, 0, 0.3327], ["Be", "4i", 0.3903, 0, 0.7192], ["Si", "4i", 0.0606, 0, 0.3848], ["Si", "4i", 0.2834, 0, 0.9371]], "relaxed_in": "r²SCAN", "starting_structure": "a calculated one from the Alexandria database"}, "ground_state": {"method": "r²SCAN", "program": "dft", "energy_above_hull_meV_per_atom": 0, "band_gap_eV": 0.0, "magnetic_order": "antiferromagnetic", "kind_of_order_is_decided_in_this_method": false}, "notes_on_the_results": {"notes": ["The remaining notes are on the crystal's structure and ground state.", "The magnetic order is undecided, since the lowest states are too close to rank with confidence."]}, "run_times": {"this_property": ["HSE06 single point with band energies, with its SCF unconverged (18 atoms, 60 k-points, bands at 15 k-points, spin-polarised): 2.8 h on 32 vCPUs (Intel Xeon).", "HSE06 single point with band energies, 2 runs (18 atoms, 60 k-points, bands at 15 k-points, spin-polarised): 69 min to 2.2 h each on 32 vCPUs (Intel Xeon).", "PBEsol+U single point, with its SCF unconverged, 2 runs (18 atoms, 8 k-points, spin-polarised): 5.2 to 12 min each on 4 vCPUs (Intel Xeon).", "PBEsol+U single point (18 atoms, 8 k-points, spin-polarised): 2.1 min on 16 vCPUs (AMD EPYC).", "PBEsol+U single point (18 atoms, 8 k-points, spin-polarised): 45 s on 4 vCPUs (Intel Xeon).", "PBEsol+U search for the lowest filling of the orbitals (18 atoms, 8 k-points, spin-polarised, light settings): 3.3 min on 4 vCPUs (Intel Xeon).", "Together these used 199 vCPU-hours."]}}